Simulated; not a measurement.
{"molecule": "InCl(NH2)", "what": "The cross section and rate for the ionisation of amidochloroindium by electrons, with its polarisability, in the gas", "formula": "H2ClInN", "ligands": {"NH2": "amido"}, "about": "Each species is calculated as one molecule in vacuum, in its lowest form found. Molecules are chosen to fill series, and some have never been made.", "series": ["The ions of MCl(NH2), in the gas", "The ions of In(NH2)X, in the gas", "The ions of InClX, in the gas", "The ions of InClₙ(NH2), in the gas", "The ions of InCl₂₋ₙ(NH2)ₙ, in the gas", "The ions of InCl(NH2)ₙ, in the gas"], "method": {"structure": "The lowest form found of the neutral, a doublet, from starts that the learned potential OrbMol-v2 proposed. It was relaxed in ωB97X-D3(BJ), in PySCF.", "cross_section": "The binary-encounter-Bethe (BEB) model of Kim and Rudd (Phys. Rev. A 50, 3954), a formula with no fitted constant, on the binding and kinetic energies of Hartree–Fock orbitals from PySCF 2.15.1. Those are in def2-TZVP. The level with the largest share (98%) of the orbital that ωB97X-D3(BJ)'s ion lacks is moved to ωB97M-V's vertical ionisation energy, as is any that lies above that, and the others keep Hartree–Fock's energies, which are often too deep. The rates depend strongly on those levels, so they're rougher than the peak. It's the total over all the ions that a collision gives, but leaves out excitation followed by autoionisation. Orbitals of like energies are listed together. Atoms beyond Ne have that basis uncontracted, and SBKJC core potentials, after Huo and Kim (Chem. Phys. Lett. 319, 576). Ionisation from those cores is left out.", "on_G₀W₀'s_levels": "The same sum, on ωB97X-D3(BJ)'s orbitals in that basis, with their binding energies from PySCF's G₀W₀ (density-fitted, by analytic continuation), and with no level moved. Each estimates a band of the photoelectron spectrum, without spin–orbit coupling, though beyond about 20 eV a real band often breaks up into satellites. Levels that DFT puts deeper than 40 eV only keep DFT's energies, and are marked so. A level's make-up is Löwdin's, in the free atoms' orbitals. Each spin has levels of its own, which only roughly stand for the ion's multiplets.", "dipole_and_polarisability": "ωB97M-V without its VV10 term, in PySCF, with all electrons in x2c-TZVPPall and diffuse functions. The polarisability is the electronic part alone, from the dipole in small static fields."}, "checks_against_measurements": ["On 13 measured peak cross sections of main-group molecules (etchants, CO2 and halides of Si, Ga, Ge and Sn), BEB on Hartree–Fock's levels is off by a mean of 1.54 Å² (20.6%), and it misses the limits that were set beforehand (20% in values, 50% in their differences, and 85% of those with the right sign). Its mean signed error is -9.8%, and its largest is 3.71 Å². Its differences between related molecules are 38% off, and 10 of the 11 that are clearly not zero have the right sign. On those 13, BEB on G₀W₀'s levels is off by 22.7%, and misses the limits too. On 7 more (alcohols, oxides of nitrogen and C2H2), which are too few to judge, the two are off by 12.5% and 20.6%, or 16.1% and 19.5% with a rough value for SiMe4.", "The rates, and the cross sections away from the peak, aren't checked.", "On 240 measured photoelectron bands up to 20 eV, of 50 small closed-shell molecules with no metal (matched in order), G₀W₀ is off by a mean of 0.24 eV (1.6%) and at most 1.0 eV, which passes the limit of 3% that was set beforehand. On 58 measured first bands of closed shells, many with heavy atoms, G₀W₀ is off by a mean of 0.15 eV (1.3%) and at most 0.5 eV, which passes the limit of 3% that was set beforehand. Radicals' aren't checked.", "On 16 measured polarisabilities (of hydrides, halides, three metallocenes and OsO4), ωB97M-V is off by a mean of 0.31 Å³ (3.6%), which passes the limit of 6% that was set beforehand, as do its trends. It had no case like this one, so this counts as unchecked."], "vertical_ionisation_energy_eV": {"ωB97M-V": 8.51, "PBE0-D3(BJ)": 8.49, "r²SCAN-D4": 8.51, "B2GP-PLYP-D3(BJ)": 8.47, "CCSD(T)": 8.44}, "Hartree–Fock_orbitals_[binding_eV,kinetic_eV,electrons]": [[8.9, 23.7, 1, "moved to the ionisation energy"], [10.5, 37.1, 1], [11.4, 38.4, 1], [11.9, 23.4, 4], [12.6, 31.7, 1], [13.3, 31.0, 1], [14.7, 30.6, 1], [15.6, 31.2, 1], [17.3, 35.5, 2], [27.4, 64.6, 2], [28.1, 105.6, 2], [28.6, 122.2, 6], [29.5, 74.8, 2], [30.7, 63.2, 2], [98.1, 89.6, 6], [145.3, 59.7, 2], [422.9, 602.0, 2]], "BEB_cross_section_Å²": {"10 eV": 0.176, "12 eV": 0.529, "15 eV": 1.87, "20 eV": 4.07, "30 eV": 6.82, "50 eV": 9.21, "70 eV": 9.72, "100 eV": 9.47, "200 eV": 7.66, "500 eV": 4.63, "1000 eV": 2.85}, "its_peak": {"eV": 74, "Å²": 9.73}, "BEB_rate_coefficient_for_Maxwellian_electrons_m³_per_s": {"kT = 2 eV": {"value": 3.4e-16, "with_the_methods'_highest_and_lowest_ionisation_energies": [3.4e-16, 3.5e-16]}, "kT = 3 eV": {"value": 2.5e-15, "with_the_methods'_highest_and_lowest_ionisation_energies": [2.5e-15, 2.5e-15]}, "kT = 5 eV": {"value": 1.5e-14, "with_the_methods'_highest_and_lowest_ionisation_energies": [1.5e-14, 1.5e-14]}, "kT = 10 eV": {"value": 7.2e-14, "with_the_methods'_highest_and_lowest_ionisation_energies": [7.2e-14, 7.2e-14]}}, "on_G₀W₀'s_levels": {"G₀W₀_levels_[binding_eV,kinetic_eV,electrons,make-up]": [[8.6, 27.5, 1, "38% In 5s, 21% In 5p"], [9.8, 38.7, 1, "78% N 2p"], [10.3, 39.5, 1, "76% N 2p"], [11.2, 23.6, 4, "92% Cl 3p"], [11.9, 33.2, 1, "53% Cl 3p, 29% N 2p"], [12.4, 33.5, 1, "54% Cl 3p, 28% N 2p"], [14.0, 29.9, 1, "39% N 2p, 30% In 5s"], [14.6, 29.8, 1, "38% N 2p, 35% In 5s"], [16.3, 36.6, 2, "64% N 2p, 32% H 1s"], [23.7, 81.5, 2, "57% In 4d, 34% Cl 3s"], [24.6, 108.9, 2, "82% In 4d"], [25.1, 120.7, 6, "99% In 4d"], [25.2, 55.4, 2, "51% Cl 3s, 42% In 4d"], [26.6, 59.7, 2, "53% N 2s, 23% H 1s"], [85.6, 89.8, 6, "100% In 4p", "DFT's"], [128.8, 60.5, 2, "100% In 4s", "DFT's"], [391.8, 601.5, 2, "100% N 1s", "DFT's"]], "BEB_cross_section_Å²": {"10 eV": 0.157, "12 eV": 0.768, "15 eV": 2.34, "20 eV": 4.75, "30 eV": 7.82, "50 eV": 10.4, "70 eV": 10.9, "100 eV": 10.6, "200 eV": 8.51, "500 eV": 5.12, "1000 eV": 3.15}, "its_peak": {"eV": 72, "Å²": 10.9}, "BEB_rate_coefficient_for_Maxwellian_electrons_m³_per_s": {"kT = 2 eV": 4.2e-16, "kT = 3 eV": 3e-15, "kT = 5 eV": 1.8e-14, "kT = 10 eV": 8.3e-14}, "agreement": "Its first level, at 8.60 eV, is 1% above ωB97M-V's vertical ionisation energy. Its peak is 12% above that on Hartree–Fock's levels, and its rate at kT = 3 eV is 21% above theirs."}, "in_ωB97M-V": {"dipole_moment_D": 3.21, "mean_polarisability_Å³": 10.2}, "atoms_in_ωB97X-D3(BJ)_Å": "In 0.000 0.000 0.000; Cl -0.971 -1.397 -1.625; N -1.375 0.934 1.197; H -2.182 0.353 1.398; H -1.018 1.305 2.068", "run_times": ["ωB97X-D3(BJ) relaxations of a neutral species, with its vibrations, and its single points in four functionals and with spin–orbit coupling, and its ions at that structure, its Hartree–Fock orbitals and its dipole in small fields, in PySCF (5 atoms): 221 s on 4 vCPUs (AMD EPYC).", "ωB97X-D3(BJ) single points of a neutral and its cation, with the neutral's Hartree–Fock orbitals and G0W0 levels, in PySCF (5 atoms): 71 s on 4 vCPUs (AMD EPYC)."]}